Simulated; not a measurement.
{"fragment": "CH3CH(CH3)OH", "formula": "C3H8O", "covered_by": "CH2CHCH2*, 3 in the cell, or 2.9 a nm²", "face": "Ir(111)", "about": "Part of a network of reactions for the thermal atomic layer deposition of Ir on itself. The slab was cut from the crystal at rev-vdW-DF2's lattice (a = 3.859 Å), and is 11.1 Å thick, with its lowest 67% of atoms held. In rev-vdW-DF2's tests of this slab with Cl, CO and an adatom, a finer k-mesh than the energies' moved an energy of adsorption by up to 0.02 eV (1.0%), a wider cell (where the site was the same) by 0.05 eV (2.3%), and more held layers by 0.06 eV (2.9%), where the percentages are of those energies' mean size.", "method": "Plane-wave PAW DFT in our DFT code. rev-vdW-DF2 made the structures and vibrations, from starts that learned potentials proposed, and r²SCAN+rVV10, optB88-vdW and RPBE are single points on those structures. optB88-vdW is close kin to rev-vdW-DF2, so their agreement shows little. RPBE has no dispersion, so it binds large fragments too weakly, to the slab and to each other. A star marks what is adsorbed. Energies are electronic, with no zero-point energy unless they say so. PET-MAD ran with D3 dispersion. The slab is Ir96, with its lowest 64 atoms held, in a cell of 1.03 nm² by 30 Å, with a dipole correction. Its k-mesh is 2×2 shifted for structures and 3×3 shifted for energies, which are extrapolated from a Gaussian smearing of 0.2 eV. Each energy had a search for lower electronic states. rev-vdW-DF2's also tested for a magnet, and the other methods have spin only where it found one. In a bond or a structure the slab's atoms are marked (s) and the layer's (l), and z is from the slab's highest atom under the layer alone. Atoms count as bonded within 1.22 times the sum of their covalent radii plus 0.1 Å, and hollows of different stacking aren't told apart. Wavenumbers are with the slab held still, so by the reduced mass the stretch of a bond to one of its atoms is too low, by up to about half where that atom is much the lighter. The layer is held still too, so the stretch of a heavy atom's bond to one of its light atoms can be several times too low. The layer's copies are spectators, and whatever the equation names is added to them. Every structure has that same count, which stay whole on the slab but are arranged anew, and its energy is taken against the layer alone, as its own search arranged it, which needn't be the lowest way. What is added can squeeze the spectators into the rest of a small cell, which can cost more than on a wide face at this coverage. Only a metal atom that is added, bare or in a complex, may bond to spectators, and not if one of its ligands is their like. Any other bond to one counts as another species, and so as another step. Whether such a layer would form, or last at a process's temperature, isn't tested here.", "the_layer_alone_in_rev-vdW-DF2": {"copies_by_their_bonds": {"C to 1 Ir (×3)": 3}}, "known_errors": ["Against 9 binding energies of H, O and small molecules on Ru, Rh and Ir, derived from measurements, the mean absolute error was 0.33 eV (29% of the mean size) in rev-vdW-DF2, 0.49 (43%) in r²SCAN+rVV10, 0.33 (29%) in optB88-vdW and 0.29 (25%) in RPBE. In rev-vdW-DF2, all of them were too strong. RPBE's error is mostly that of NH₃ and two alkanes, which it binds too weakly or not at all. In rev-vdW-DF2, 7 differences between them of over 0.2 eV (0.61 on average) were 25% off, and 100% had the right sign. So rev-vdW-DF2 missed our pass mark (0.2 eV and 25%, with differences under 50% off and 85% right in sign). Trends between faces are barely tested. No measured case had a halogen, a precursor or a large ligand, or was on Mo or a compound.", "That check is of clean faces. Among spectators only two values were checked, water's binding among O on Ru and CO's barrier to burning among O on Rh (with 0.44 of a layer, against the measured 0.5), and the mean absolute error was 0.18 eV (20% of the mean size) in rev-vdW-DF2, 0.33 (37%) in r²SCAN+rVV10, 0.18 (21%) in optB88-vdW and 0.27 (30%) in RPBE. These are too few for a pass.", "A lower arrangement may exist. A fragment that is no step's reactant has seldom had such a start.", "Of 161 random states and tops on covered faces, a search twice as long from another seed found one lower by over 0.1 eV for 29 (18%), by 1.12 eV at most, and only a higher one for 25. It found one for 1 of the 2 that had none.", "In 14 random cases with no spin in the narrower cells, VASP's r²SCAN+rVV10 gave the saddles' heights over their two ends within 0.008 eV of this program's on average (1.0% of their mean size), and 0.04 eV at worst."], "search": "The learned potential PET-MAD relaxed 72 starts, and then 32 changes to the lowest. Another learned potential relaxed the lowest again. DFT relaxed 5 of the proposed structures.", "reaction": "CH3CH(CH3)OH(g) → CH3CH(CH3)OH*", "its_energy_eV": {"covered": {"rev-vdW-DF2": -0.59, "r²SCAN+rVV10": -0.72, "optB88-vdW": -0.6, "RPBE": 0.94, "range": "1.66 eV, 233% of their mean size (0.13 eV without RPBE)", "signs": "differ, but only by RPBE's"}, "clean": {"rev-vdW-DF2": -0.86, "r²SCAN+rVV10": -1.09, "optB88-vdW": -0.91, "RPBE": 0.03}}, "rise_from_the_clean_face_eV": {"rev-vdW-DF2": 0.27, "r²SCAN+rVV10": 0.37, "optB88-vdW": 0.31, "RPBE": 0.91, "range": "0.64 eV, 138% of their mean size (0.10 eV without RPBE)", "signs": "agree"}, "in_rev-vdW-DF2": {"bonded": "O to 1 Ir", "bonded_on_the_clean_face": "O to 1 Ir", "bonds_to_the_slab_Å": {"O11–Ir(s)": [2.32]}, "own_bonds_Å": {"C1–C5": 1.52, "C5–C7": 1.51, "C5–O11": 1.47}, "bader_charge_e": 0.07, "bader_charges_e": {"C1": 0.02, "C5": 0.42, "C7": 0.02, "O11": -1.02}, "work_function_eV": {"the_layer_alone": 4.14, "with_it": 4.04}, "wavenumbers_cm-1": "59 63 76 109 123 187 224 269 367 398 484 530 783 892 906 925 1057 1084 1149 1215 1296 1334 1354 1364 1415 1420 1439 1444 2779 2883 2933 2973 2997 3009 3015 3513", "to_the_nearest_spectators_Å": ["H12–H(l) 1.92", "O11–H(l) 2.64", "H9–H(l) 2.69"], "structure_Å": "C1 0.00 0.00 4.08; H2 -0.04 -1.05 3.74; H3 -0.91 0.19 4.67; H4 0.87 0.13 4.74; C5 0.07 0.95 2.90; H6 -0.80 0.78 2.23; C7 0.13 2.41 3.29; H8 -0.78 2.70 3.83; H9 0.21 3.04 2.38; H10 1.01 2.61 3.92; O11 1.28 0.66 2.12; H12 1.43 -0.31 2.13; Ir(s) 1.26 0.78 -0.19; H(l) 2.71 -1.67 2.58; H(l) 3.84 1.18 2.44; H(l) 1.28 5.51 2.50"}, "run_times": ["a search for a fragment's layers with the learned potential PET-MAD (152 atoms): 3,305 s on 16 vCPUs (AMD EPYC).", "anneals by molecular dynamics, and relaxations with a learned potential, and not DFT (120 atoms): 92 s on one shared H100.", "relaxations with a learned potential, and not DFT, 2 runs (120 to 132 atoms): 2 s each on one shared H100.", "rev-vdW-DF2 relaxation of a slab in our DFT code, 10 runs (120 to 132 atoms): 117 to 393 s each on 16 vCPUs (AMD EPYC, Intel Xeon).", "rev-vdW-DF2 single point on a slab in our DFT code, with a search for lower electronic states, 4 runs (120 to 132 atoms): 51 to 843 s each on 16 vCPUs (AMD EPYC, Intel Xeon).", "a search for a fragment's poses with the learned potential PET-MAD (108 atoms): 868 s on 16 vCPUs (AMD EPYC).", "a search for a fragment's poses among spectators with the learned potential PET-MAD (132 atoms): 467 s on 16 vCPUs (Intel Xeon).", "r²SCAN+rVV10 single point on a slab in our DFT code, with a search for lower electronic states, 2 runs (120 to 132 atoms): 239 to 376 s each on 16 vCPUs (AMD EPYC).", "optB88-vdW single point on a slab in our DFT code, with a search for lower electronic states, 2 runs (120 to 132 atoms): 104 to 108 s each on 16 vCPUs (AMD EPYC, Intel Xeon).", "RPBE single point on a slab in our DFT code, with a search for lower electronic states, 2 runs (120 to 132 atoms): 60 to 533 s each on 16 vCPUs (AMD EPYC, Intel Xeon).", "rev-vdW-DF2 force constants of an adsorbate by finite differences in our DFT code, 2 runs (132 atoms): 1,938 to 3,266 s each on 16 vCPUs (Intel Xeon)."]}